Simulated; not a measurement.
{"formula": "La2Rh2Sb", "space_group": "Immm", "property": "electric field gradients and quadrupole couplings", "method": {"name": "r²SCAN", "program": "dft", "known_error": "In our tests on 74 crystals, 83 quadrupole couplings of various elements lay typically 10% from the measured ones, and within 25% four times in five, though small ones can be far off."}, "notes": ["The gradients are for atoms at rest. Vzz is the tensor's principal value of largest size. A coupling is the size of eQVzz/h, for the isotope's tabulated quadrupole moment Q (Stone, IAEA, INDC(NDS)-0833, 2021).", "Spin–orbit coupling is left out, which can move the gradients at and beside Sb. In our tests it moved some heavy elements' by next to nothing, and Bi's in Bi₂Se₃ by over half."], "caution": "Some of these results are doubtful; see the notes after them.", "structure": {"cell": {"a": 4.604, "b": 5.921, "c": 8.546}, "sites": [["La", "4i", 0, 0, 0.2941], ["Rh", "4g", 0, 0.2665, 0], ["Sb", "2b", 0, 0.5, 0.5]], "relaxed_in": "r²SCAN", "starting_structure": "a calculated one from the Alexandria database"}, "values": {"sites": {"La": {"Vzz_1e21_V_per_m2": 8.5, "asymmetry": 0.01, "isotope": "139La", "quadrupole_coupling_size_MHz": 42.3, "highest_NQR_line_MHz": 9.07}, "Rh": {"Vzz_1e21_V_per_m2": 13.9, "asymmetry": 0.18}, "Sb": {"Vzz_1e21_V_per_m2": -17.4, "asymmetry": 0.02, "Vzz_axis": "along c", "isotope": "121Sb", "quadrupole_coupling_size_MHz": 228, "highest_NQR_line_MHz": 68.4}}}, "ground_state": {"method": "r²SCAN", "program": "dft", "energy_above_hull_meV_per_atom": 68, "magnetic_order": "none"}, "notes_on_the_results": {"notes": ["By Löwdin's projections, Sb's p orbital along the axis of Vzz holds 1.31 electrons, and the two across it 1.13 each on average. These counts move charge from anions to cations, so they compare only between sites with like neighbours, and to about 0.03 electron. In our tests an imbalance of under 0.2 electron followed the gradient poorly.", "At La and Rh, a coarser mesh of k-points may change the gradient by up to a quarter, or by 0.04 × 10²¹ V/m² where it is small."]}, "run_times": {"this_property": ["r²SCAN single point with electric field gradients (5 atoms, 3,456 k-points): 16 s on 16 vCPUs (AMD EPYC).", "r²SCAN single point with electric field gradients (5 atoms, 1,600 k-points): 28 s on 4 vCPUs (AMD EPYC).", "r²SCAN single point (5 atoms, 756 k-points): 22 s on 4 vCPUs (AMD EPYC).", "Together these used 7.6 vCPU-minutes."]}}